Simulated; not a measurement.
{"material": "amorphous Sn₅₂In₂₄Mg₂₄ oxide", "family": "amorphous oxide semiconductors", "design": {"base": "Sn", "second": "In", "second_percent": 24, "third": "Mg", "third_percent": 24, "fourth": null, "fourth_percent": 0}, "nominal_atomic_percent": {"In": 9.09, "Mg": 9.09, "O": 62.12, "Sn": 19.7}, "method": "One cell of this glass, which learned potentials quenched from the melt and DFT then relaxed. One cell's values scatter about the glass's. Springs kept the hot anions from pairing. So fast a quench leaves more disorder than a real glass has, and the composition may really crystallise or unmix. VASP then calculated the cells in r²SCAN+rVV10 at one k-point, without spin. A cell counts as relaxed if no force is over 0.15 eV/Å. A learned potential proposes how the ions follow a strain or a field, and directions in which it slides are pinned. That can leave one cell's modulus a fifth too high. The moduli are Voigt's averages, an upper bound. Neighbours are counted within 1.32 times the cation's usual distance to its three nearest anions, and their means are over the cations. The mean bond length averages each kind of bond's median. The formation energy is from the elements' crystals and molecules, whose runs had their own cutoff and k-meshes, with no correction. The electrons' responses are plain r²SCAN's. ε∞ is from our DFT code, by perturbation theory on a 3×3×3 mesh, with the cells as VASP had relaxed them. The ions' part of κ is VASP's, with Born charges from a finite field at one k-point. The spectrum is VASP's, of independent electrons on a 3×3×3 mesh, with the empty bands raised by HSE06's shift. Tauc's line is fitted where α is 30,000 to 200,000 per cm, and no gap is given where it ends well below the cells' lowest transitions. The index is at 633 nm, from our DFT code's ε∞, with that spectrum's dispersion.", "check_against_measurements": {"summary": "Against measurements on dense films and bulk glasses of oxides and oxynitrides, this method's mean error, and its root-mean-square error in a change, were: density 1% low and 5% (45 cases); Young's modulus 18% low and 21% (29 cases); index 1% high and 3% (34 cases); dielectric constant κ 3% low and 37% (76 cases); Tauc gap 13% low and 23% (31 cases, and 1 with no value). Over amorphous materials of all sorts, they were 1% high and 2% for 50 bond lengths, and 1% high and 13% for 53 coordination numbers. No formation energy or thermal conductivity was compared. Those cases had ε∞ from VASP's finite field at one k-point, so the index and κ with our DFT code's ε∞ haven't been compared with measurements.", "properties": {"density": {"bar": "met", "least_change_taken_as_resolved": "12%"}, "Young's modulus": {"bar": "missed, with an error in a change of 21% (23% among films), against a bar of 11% and 64% for predicting no change", "least_change_taken_as_resolved": "26%"}, "refractive index": {"bar": "missed, with an error in a change of 4.1% among films, against a bar of 3.5% and 19% for predicting no change", "least_change_taken_as_resolved": "7%"}, "dielectric constant κ": {"bar": "missed, with an error in a change of 37% (45% among films), against a bar of 15% and 90% for predicting no change", "least_change_taken_as_resolved": "57%"}, "mean bond length": {"bar": "missed, with an error in a change of 2.7% among films, against a bar of 2% and 22% for predicting no change", "least_change_taken_as_resolved": "4%"}, "mean coordination number": {"bar": "missed, with an error in a change of 13% (15% among films), against a bar of 10% and 69% for predicting no change", "least_change_taken_as_resolved": "17%"}}}, "atoms_in_the_cell": {"In": 8, "Mg": 9, "O": 61, "Sn": 20}, "density_g_per_cm3": 6.037, "youngs_modulus_gpa": 134.836, "mean_coordination": 5.649, "mean_bond_length_angstrom": 2.084, "formation_energy_ev_per_atom": -1.974, "static_dielectric_constant": 14.974, "refractive_index": 2.054, "bulk_modulus_gpa": 120.756, "shear_modulus_gpa": 51.312, "electronic_dielectric_constant": 4.032, "hse06_gap_between_levels_at_gamma_ev": 2.542, "failures": [], "structure_from_the_learned_potential": {"cubic_cell_side_angstrom": 10.733, "positions_angstrom": {"In": [[2.932, 9.324, 2.239], [3.467, 7.186, 10.529], [1.378, 4.294, 6.479], [0.411, 10.461, 6.994], [0.137, 0.436, 1.606], [6.719, 2.23, 6.404], [5.939, 0.934, 9.006], [3.252, 1.372, 7.171]], "Mg": [[8.285, 9.698, 2.683], [0.624, 5.724, 9.478], [5.081, 6.052, 5.99], [8.825, 10.684, 9.101], [3.311, 1.177, 0.069], [8.534, 3.39, 9.486], [6.546, 4.103, 3.848], [2.392, 1.092, 3.571], [10.554, 9.124, 4.146]], "O": [[7.049, 5.451, 5.434], [0.568, 7.752, 9.076], [10.34, 3.326, 5.968], [0.142, 5.565, 7.535], [8.377, 6.51, 7.751], [4.035, 5.783, 1.321], [10.352, 1.173, 8.277], [4.665, 8.191, 9.147], [2.54, 2.131, 5.374], [6.677, 6.391, 10.366], [7.198, 9.274, 9.516], [0.487, 8.488, 6.134], [7.561, 8.253, 1.514], [7.597, 1.653, 10.067], [3.324, 2.976, 2.677], [4.752, 5.226, 4.13], [1.772, 4.837, 4.513], [9.601, 6.105, 5.238], [6.359, 8.481, 6.932], [7.564, 0.641, 7.565], [1.892, 8.148, 0.749], [8.799, 1.027, 2.881], [2.389, 0.858, 9.079], [9.793, 0.272, 5.419], [6.395, 2.674, 2.406], [2.204, 0.303, 1.414], [6.775, 0.051, 1.854], [1.573, 2.717, 0.451], [7.827, 3.579, 7.721], [8.57, 8.797, 4.556], [8.023, 3.082, 4.937], [4.108, 0.106, 3.355], [10.497, 3.901, 9.702], [4.933, 0.136, 7.327], [4.122, 3.191, 10.353], [9.244, 9.302, 7.571], [2.174, 3.226, 8.077], [9.809, 1.927, 0.588], [1.149, 5.101, 1.603], [3.643, 7.509, 6.297], [6.805, 0.407, 4.999], [10.197, 9.27, 2.18], [6.087, 7.76, 4.168], [8.423, 4.12, 0.686], [2.529, 9.994, 6.72], [9.91, 3.919, 3.082], [9.83, 6.548, 0.077], [5.068, 2.585, 7.859], [5.403, 5.767, 7.979], [4.687, 8.298, 1.286], [3.592, 4.611, 6.488], [0.603, 1.689, 3.236], [5.307, 2.642, 4.808], [10.153, 10.15, 10.454], [2.674, 5.434, 9.675], [1.689, 9.91, 4.033], [3.43, 7.776, 3.51], [9.244, 6.554, 2.716], [6.804, 5.706, 2.58], [0.869, 7.437, 3.855], [4.929, 0.095, 10.569]], "Sn": [[10.139, 7.44, 7.461], [7.848, 1.924, 1.306], [5.002, 6.77, 2.813], [4.077, 4.287, 8.535], [4.316, 9.028, 7.372], [0.922, 2.223, 9.31], [9.776, 2.115, 4.376], [8.054, 6.246, 1.04], [8.747, 4.653, 6.368], [2.992, 4.12, 1.043], [7.854, 9.903, 6.164], [6.676, 7.288, 8.621], [10.474, 3.74, 1.115], [0.197, 5.65, 3.532], [7.868, 6.876, 4.202], [2.271, 8.279, 5.067], [10.694, 8.356, 0.275], [3.528, 3.721, 4.546], [5.745, 1.065, 3.456], [6.182, 9.35, 0.494]]}}, "structure_relaxed_by_dft": {"cubic_cell_side_angstrom": 10.727, "positions_angstrom": {"In": [[2.94, 9.317, 2.237], [3.462, 7.186, 10.512], [1.371, 4.281, 6.482], [0.412, 10.454, 6.971], [0.148, 0.437, 1.615], [6.715, 2.229, 6.397], [5.937, 0.949, 9.009], [3.249, 1.371, 7.177]], "Mg": [[8.27, 9.697, 2.692], [0.619, 5.718, 9.472], [5.075, 6.032, 5.991], [8.826, 10.682, 9.088], [3.31, 1.176, 0.077], [8.519, 3.4, 9.483], [6.535, 4.103, 3.844], [2.392, 1.083, 3.586], [10.545, 9.107, 4.142]], "O": [[7.038, 5.453, 5.435], [0.57, 7.744, 9.071], [10.329, 3.325, 5.965], [0.134, 5.557, 7.532], [8.369, 6.512, 7.745], [4.034, 5.778, 1.309], [10.353, 1.162, 8.263], [4.657, 8.19, 9.123], [2.535, 2.131, 5.381], [6.666, 6.387, 10.359], [7.202, 9.258, 9.509], [0.494, 8.468, 6.129], [7.564, 8.248, 1.507], [7.595, 1.659, 10.065], [3.329, 2.97, 2.678], [4.749, 5.227, 4.128], [1.76, 4.829, 4.514], [9.596, 6.1, 5.23], [6.354, 8.48, 6.911], [7.561, 0.644, 7.564], [1.893, 8.145, 0.752], [8.787, 1.033, 2.887], [2.389, 0.841, 9.085], [9.785, 0.27, 5.41], [6.385, 2.677, 2.4], [2.219, 0.316, 1.437], [6.771, 0.058, 1.849], [1.572, 2.716, 0.457], [7.819, 3.577, 7.717], [8.567, 8.788, 4.562], [8.015, 3.091, 4.931], [4.111, 0.083, 3.39], [10.489, 3.898, 9.696], [4.939, 0.138, 7.331], [4.118, 3.193, 10.348], [9.241, 9.293, 7.565], [2.169, 3.217, 8.082], [9.809, 1.922, 0.594], [1.154, 5.106, 1.597], [3.641, 7.494, 6.292], [6.802, 0.408, 4.991], [10.18, 9.265, 2.181], [6.095, 7.774, 4.138], [8.413, 4.117, 0.69], [2.534, 9.988, 6.723], [9.904, 3.913, 3.071], [9.819, 6.542, 0.073], [5.067, 2.593, 7.858], [5.406, 5.76, 7.975], [4.687, 8.294, 1.276], [3.585, 4.614, 6.49], [0.609, 1.699, 3.244], [5.299, 2.642, 4.806], [10.154, 10.152, 10.445], [2.666, 5.432, 9.661], [1.683, 9.898, 4.039], [3.437, 7.767, 3.511], [9.239, 6.549, 2.707], [6.796, 5.692, 2.57], [0.869, 7.428, 3.837], [4.93, 0.101, 10.569]], "Sn": [[10.136, 7.435, 7.458], [7.85, 1.934, 1.31], [5.003, 6.764, 2.801], [4.07, 4.289, 8.532], [4.317, 9.027, 7.344], [0.919, 2.209, 9.311], [9.768, 2.115, 4.379], [8.044, 6.238, 1.039], [8.74, 4.656, 6.368], [2.991, 4.116, 1.049], [7.845, 9.895, 6.161], [6.668, 7.287, 8.612], [10.469, 3.742, 1.107], [0.198, 5.643, 3.517], [7.867, 6.871, 4.195], [2.266, 8.257, 5.054], [10.688, 8.355, 0.276], [3.52, 3.722, 4.547], [5.735, 1.072, 3.451], [6.184, 9.347, 0.492]]}}, "run_times": ["r²SCAN response to a field in our DFT code, 4 runs (98 to 103 atoms): 24 to 41 s each on one H100."]}